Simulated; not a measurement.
{"fragment": "SiH3N(C(CH3)(NCH(CH3)2))(CH(CH3)2)", "formula": "SiC8H20N2", "face": "δ-Ni₂Si(100)", "about": "Part of a network of reactions for the thermal atomic layer deposition of Ni2Si on itself. The slab was cut from the crystal at rev-vdW-DF2's lattice (a = 5.016, b = 3.715, c = 7.040 Å), and is 6.9 Å thick, with its lowest 44% of atoms held and Ni outermost. In rev-vdW-DF2 it had the lowest surface energy, by only 1 to 3%, of 57 endings of 9 low-index faces that aren't polar, each in its smallest cell, at chemical potentials midway between those of the film's equilibria with its two neighbouring solids. In rev-vdW-DF2's tests of this slab with Cl, CO and an adatom, a finer k-mesh than the energies' moved an energy of adsorption by up to 0.007 eV (0.5%), a wider cell (where the site was the same) by 0.009 eV (0.7%), and more held layers by 0.07 eV (5.0%), where the percentages are of those energies' mean size. The film is taken to be this form of the crystal, though it may grow in another, or be amorphous.", "method": "Plane-wave PAW DFT. rev-vdW-DF2 made the structures and vibrations, from starts that learned potentials proposed, and r²SCAN+rVV10, optB88-vdW and RPBE are single points on those structures. optB88-vdW is close kin to rev-vdW-DF2, so their agreement shows little, and RPBE has no dispersion, so it binds large fragments too weakly. A star marks what is adsorbed. Each fragment is alone in its cell on a clean face, where a film that grows is crowded and rough. Energies are electronic, with no zero-point energy unless they say so. The slab is Ni72Si36, with its lowest 48 atoms held, in a cell of 1.57 nm² by 25 Å, with a dipole correction. Its k-mesh is 2×2 shifted for structures and 2×2 shifted for energies, which are extrapolated from a Gaussian smearing of 0.2 eV. Each energy had a search for lower electronic states. rev-vdW-DF2's also tested for a magnet, and the other methods have spin only where it found one. Free molecules and solids were relaxed in rev-vdW-DF2 too, in cells and meshes of their own, and each method has one cutoff for them and the slab. Atoms count as bonded within 1.22 times the sum of their covalent radii plus 0.1 Å, and hollows of different stacking aren't told apart. Wavenumbers are with the slab held still, so by the reduced mass the stretch of a bond to one of its atoms is too low, by up to about half where that atom is much the lighter.", "search": "The learned potential PET-MAD relaxed 112 starts, which were made by bringing the free molecule down onto the face, and as that could put its centre on the slab, 72 more that were docked. It then tried 96 changes to the lowest. Another learned potential relaxed 144 more starts. DFT relaxed 4 of the proposed structures.", "known_errors": ["Against 9 binding energies of H, O and small molecules on Ru, Rh and Ir, derived from measurements, the mean absolute error was 0.33 eV (29% of the mean size) in rev-vdW-DF2, 0.49 (43%) in r²SCAN+rVV10, 0.33 (29%) in optB88-vdW and 0.29 (25%) in RPBE. In rev-vdW-DF2, all of them were too strong. RPBE's error is mostly that of NH₃ and two alkanes, which it binds too weakly or not at all. In rev-vdW-DF2, 7 differences between them of over 0.2 eV (0.61 on average) were 25% off, and 100% had the right sign. So rev-vdW-DF2 missed our pass mark (0.2 eV and 25%, with differences under 50% off and 85% right in sign). Trends between faces are barely tested. No measured case had a halogen, a precursor or a large ligand, or was on Mo or a compound.", "A random 75 early fragments were searched again, about three times as hard and from another seed. In rev-vdW-DF2 that found a state over 0.1 eV lower (3% of a mean formation energy) in 6 of them, by at most 0.8 eV. The larger ones among them had had about 50 to 65 starts on PET-MAD, where later ones have 112."], "first_starts_that_became_something_else_on_PET-MAD": {"SiH2N(C(CH3)(NCH(CH3)2))(CH(CH3)2)* + H*": 26}, "adsorption_energy_eV": {"reaction": "SiH3N(C(CH3)(NCH(CH3)2))(CH(CH3)2)(g) → SiH3N(C(CH3)(NCH(CH3)2))(CH(CH3)2)*", "rev-vdW-DF2": -2.77, "r²SCAN+rVV10": -3.19, "optB88-vdW": -2.74, "RPBE": -0.69, "range": "2.50 eV, 106% of their mean size (0.45 eV without RPBE)", "signs": "agree"}, "formation_energy_eV": {"reaction": "8 CH4(g) + 2 NH3(g) + SiH4(g) → SiH3N(C(CH3)(NCH(CH3)2))(CH(CH3)2)* + 11 H2(g)", "rev-vdW-DF2": 3.71, "r²SCAN+rVV10": 4.21, "optB88-vdW": 3.63, "RPBE": 7.62, "range": "3.99 eV, 83% of their mean size (0.58 eV without RPBE)", "signs": "agree"}, "desorption": {"about": "Whole, by detailed balance with an ideal gas, assuming that every collision sticks with no barrier, on 15 sites a nm². It may react sooner. The adsorbate's atoms vibrate harmonically on a rigid slab, with imaginary modes and those under 50 cm⁻¹ raised to that, which understates the entropy of what is loosely bound.", "°C": [200, 300, 400], "rev-vdW-DF2_zero_point_change_on_adsorbing_eV": -0.04, "free_energy_of_adsorption_at_10_Pa_eV": {"rev-vdW-DF2": [-1.23, -0.9, -0.58], "r²SCAN+rVV10": [-1.65, -1.32, -1.0], "optB88-vdW": [-1.21, -0.88, -0.55]}, "log10_rate_constant_per_s": {"rev-vdW-DF2": [-9.3, -4.2, -0.6], "r²SCAN+rVV10": [-13.8, -7.9, -3.8], "optB88-vdW": [-9.0, -4.0, -0.4], "range": [4.8, 3.9, 3.4]}, "unbound_at_this_structure_or_too_weakly_bound_for_a_rate_in": ["RPBE"]}, "in_rev-vdW-DF2": {"bonded": "N to 1 Ni; Si to 2 Ni; H to 1 Ni (×2)", "bonds_to_the_slab_Å": {"N6–Ni(s)": [1.99], "Si18–Ni(s)": [2.25, 2.3], "H20–Ni(s)": [1.57], "H21–Ni(s)": [1.55]}, "own_bonds_Å": {"C1–C5": 1.51, "C5–N6": 1.31, "N6–C7": 1.5, "C7–C9": 1.53, "C7–C13": 1.53, "C5–N17": 1.39, "N17–Si18": 1.79, "Si18–H19": 1.5, "Si18–H20": 1.72, "Si18–H21": 1.76, "N17–C22": 1.5, "C22–C24": 1.52, "C22–C28": 1.53}, "bader_charge_e": -0.0, "bader_charges_e": {"C1": 0.01, "C5": 1.0, "N6": -1.08, "C7": 0.33, "C9": 0.01, "C13": 0.02, "N17": -1.42, "Si18": 2.22, "C22": 0.32, "C24": 0.02, "C28": 0.02}, "work_function_eV": {"clean": 4.96, "with_it": 4.03}, "d_band_centre_of_the_bonded_atoms_when_clean_eV": -1.44, "largest_move_of_a_slab_atom_Å": 0.44, "wavenumbers_cm-1": "41 60 62 73 104 115 130 134 154 175 194 207 230 238 249 251 281 294 303 315 377 385 425 438 455 465 497 532 543 581 671 679 757 802 842 884 902 904 907 918 924 931 976 1009 1016 1042 1089 1098 1114 1125 1146 1152 1245 1287 1299 1318 1321 1340 1347 1352 1354 1367 1397 1407 1415 1423 1427 1431 1434 1440 1442 1452 1506 1632 1679 2115 2782 2784 2930 2931 2935 2935 2937 2981 2997 2998 3001 3004 3009 3010 3033 3042 3045", "structure_Å": "C1 0.00 0.00 3.97; H2 -0.81 0.74 3.99; H3 -0.44 -1.01 3.97; H4 0.57 0.15 4.91; C5 0.88 0.28 2.78; N6 1.53 -0.66 2.13; C7 1.80 -1.92 2.90; H8 1.63 -1.69 3.96; C9 0.89 -3.09 2.53; H10 0.95 -3.86 3.31; H11 1.19 -3.56 1.59; H12 -0.16 -2.78 2.44; C13 3.28 -2.30 2.79; H14 3.94 -1.50 3.13; H15 3.53 -2.55 1.73; H16 3.47 -3.20 3.39; N17 0.98 1.62 2.43; Si18 -0.46 2.45 1.76; H19 -1.20 3.17 2.84; H20 -1.49 1.08 1.64; H21 0.35 3.90 1.17; C22 2.30 2.31 2.40; H23 2.52 2.60 1.35; C24 3.47 1.46 2.89; H25 3.67 0.61 2.22; H26 3.29 1.09 3.91; H27 4.37 2.09 2.91; C28 2.22 3.59 3.25; H29 3.14 4.18 3.11; H30 2.11 3.33 4.31; H31 1.37 4.23 2.96; Ni(s) 1.71 -0.59 0.15; Ni(s) -0.08 3.48 -0.26; Ni(s) -1.46 1.33 0.09"}, "run_times": ["a search for a fragment's poses with the learned potential PET-MAD (139 atoms): 3,789 s on 16 vCPUs (Intel Xeon).", "relaxations with a learned potential, and not DFT (139 atoms): 34 s on one shared H100.", "rev-vdW-DF2 relaxation of a slab, 5 runs (108 to 139 atoms): 70 to 1,131 s each on 16 vCPUs (AMD EPYC, Intel Xeon).", "rev-vdW-DF2 single point on a slab, with a search for lower electronic states, 3 runs (108 to 139 atoms): 65 to 739 s each on 16 vCPUs (AMD EPYC).", "r²SCAN+rVV10 single point on a slab, with a search for lower electronic states, 2 runs (108 to 139 atoms): 272 to 334 s each on 16 vCPUs (AMD EPYC, Intel Xeon).", "optB88-vdW single point on a slab, with a search for lower electronic states, 2 runs (108 to 139 atoms): 76 to 89 s each on 16 vCPUs (AMD EPYC, Intel Xeon).", "RPBE single point on a slab, with a search for lower electronic states, 2 runs (108 to 139 atoms): 59 to 70 s each on 16 vCPUs (AMD EPYC, Intel Xeon).", "rev-vdW-DF2 force constants of an adsorbate by finite differences in the DFT code, 6 runs (139 atoms): 751 to 3,626 s each on 16 vCPUs (AMD EPYC, Intel Xeon)."]}